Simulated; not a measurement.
{"formula": "Mg3WRh4", "space_group": "P4/mmm", "property": "optical response and colour of a metal", "method": {"name": "r²SCAN", "program": "dft", "known_error": "In our tests on 21 metals, its reflectance near 633 nm missed the measured one by 4 percentage points in the median, but by 19 to 28 in copper, TiN and AuAl₂, and in an earlier test by 38 in VN."}, "notes": ["The spectrum is that of independent particles, without local fields or spin–orbit coupling. The free electrons' damping isn't calculated, but taken as 0.1 eV. The transitions between bands are smeared by 0.1 eV, and their lifetimes, which would smooth peaks and dips, are left out.", "A reflectance is a flat surface's at normal incidence, and the colour is that of its mirror reflection in daylight. They and ε are means over polarisations. The film is free-standing and has that mean ε, and the sunlight is AM1.5G. The sphere is far smaller than the wavelength, and a value for a range is a mean over photon energy.", "The lowest plasmon is taken as the first energy at which ε₁ rises through zero with an ε₂ under 2, or under 5 if that zero is sharp. The strongest peak of energy loss can lie far higher. Over 8 eV ε₁ often grazes zero, so the plasmon can be many eV wide, and another zero could have counted. Its energy hasn't been tested against measurement."], "caution": "The crystal's structure or ground state is in some doubt; see the notes after the results.", "structure": {"cell": {"a": 3.009, "c": 12.941}, "sites": [["Mg", "1a", 0, 0, 0], ["Mg", "2g", 0, 0, 0.2419], ["W", "1b", 0, 0, 0.5], ["Rh", "2h", 0.5, 0.5, 0.1223], ["Rh", "2h", 0.5, 0.5, 0.3735]], "relaxed_in": "r²SCAN", "starting_structure": "a calculated one from the Alexandria database"}, "values": {"unscreened_plasma_energy_of_free_electrons_eV": 5.03, "least_unscreened_plasma_energy_over_polarisations_eV": 2.84, "polarisation_of_plasmon_and_onset": "across c", "lowest_plasmon_eV": 13.86, "interband_onset_eV": null, "reflectance_percent": {"450 nm": 51, "550 nm": 55, "633 nm": 60, "650 nm": 61}, "permittivity_at_633_nm": {"ε1": -6.4, "ε2": 17}, "interband_ε2": {"0.5 eV": 76, "0.75 eV": 37, "1 eV": 33, "1.25 eV": 33, "1.5 eV": 24, "2 eV": 17, "3 eV": 13, "5 eV": 8.1}, "plasmonic_quality_−ε1/ε2_at_633_nm": 0.37, "colour_CIELAB": {"L*": 79, "a*": 1, "b*": 5, "C*": 5}, "sunlight_absorbed_by_an_opaque_piece_percent": 36, "daylight_through_a_10_nm_film_percent": 27, "width_of_hyperbolic_range_eV": 0.0, "absorption_of_a_small_sphere_in_water_um2_per_um3": {"400 to 700 nm": 18, "700 to 1350 nm": 4.7}, "mean_interband_ε2_from_800_to_2500_nm": 37}, "ground_state": {"method": "r²SCAN", "program": "dft", "energy_above_hull_meV_per_atom": 99, "magnetic_order": "none"}, "notes_on_the_results": {"notes": ["The free electrons' plasma energy is 5.03 eV (5.8 across c and 2.8 along c). The plasmon is given for light polarised across c, where the crystal conducts best. That polarisation's ε₁ first rises through zero at 8.68 eV, but with an ε₂ of 2.8 that is too damped to count as a plasmon. With such a loss a zero counts only if its width is under a fifth of its energy, and this one's width is 4.38 eV. The lowest zero that is sharp, or has little loss, is the plasmon at 13.86 eV.", "Up to 8 eV, the mean ε₂ of the transitions between bands has a local peak of 14 at 4.2 eV. For light polarised across c, the ε₂ of the transitions between bands is already over 1 at 0.3 eV, the lowest energy that is looked at, so no onset is given. A clear window, in which it stays under 1 just above the plasmon, is looked for only where the plasmon lies under 5 eV.", "The absorption of a small sphere of it in water has no strong, clear peak between 0.5 and 5 eV, but rises to 64 μm² per μm³ by 5 eV. The sphere's plasmon needs ε₁ near −3.5 and a small ε₂.", "From 3.08 eV to 4.15 eV, ε₁ is negative for one polarisation and positive for another. But to count as hyperbolic it has to be larger in size than ε₂ in both, and no such range is 0.05 eV wide. Within that stretch it comes nearest at 3.68 eV, where ε is −3.1 + 10i across c and 5.0 + 10i along c.", "The remaining notes are on the crystal's structure and ground state.", "Another structure of this formula, one built by analogy with a form of Mg₃Rh₄As, in space group I4/mmm, lies 90 meV per atom below the crystal."]}, "run_times": {"this_property": ["r²SCAN single point with independent-particle optics (8 atoms, 484 k-points, 242-point k-mesh for the optics, 120 bands, k·p interpolation between the k-points): 1.8 min on 4 vCPUs (Intel Xeon)."]}}